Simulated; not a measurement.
{"formula": "Li5Sr2Ag5", "space_group": "Pmmm", "property": "optical response and colour of a metal", "method": {"name": "r²SCAN", "program": "dft", "known_error": "In our tests on 21 metals, its reflectance near 633 nm missed the measured one by 4 percentage points in the median, but by 19 to 28 in copper, TiN and AuAl₂, and in an earlier test by 38 in VN."}, "notes": ["The spectrum is that of independent particles, without local fields or spin–orbit coupling. The free electrons' damping isn't calculated, but taken as 0.1 eV. The transitions between bands are smeared by 0.1 eV, and their lifetimes, which would smooth peaks and dips, are left out.", "A reflectance is a flat surface's at normal incidence, and the colour is that of its mirror reflection in daylight. They and ε are means over polarisations. The film is free-standing and has that mean ε, and the sunlight is AM1.5G. The sphere is far smaller than the wavelength, and a value for a range is a mean over photon energy.", "r²SCAN puts the filled d bands of Ag too high, so any transitions from them begin too low, in a true metal by some tenths of an eV.", "The lowest plasmon is taken as the first energy at which ε₁ rises through zero with an ε₂ under 2, or under 5 if that zero is sharp. The strongest peak of energy loss can lie far higher."], "structure": {"cell": {"a": 4.594, "b": 5.595, "c": 10.077}, "sites": [["Li", "1a", 0, 0, 0], ["Li", "4u", 0, 0.2531, 0.257], ["Sr", "1d", 0.5, 0, 0.5], ["Sr", "1f", 0.5, 0.5, 0], ["Ag", "1g", 0, 0.5, 0.5], ["Ag", "2s", 0.5, 0, 0.1731], ["Ag", "2t", 0.5, 0.5, 0.3267]], "relaxed_in": "r²SCAN", "starting_structure": "a calculated one from the Alexandria database"}, "values": {"unscreened_plasma_energy_of_free_electrons_eV": 4.66, "least_unscreened_plasma_energy_over_polarisations_eV": 4.14, "polarisation_of_plasmon_and_onset": "along a", "lowest_plasmon_eV": 4.18, "interband_onset_eV": null, "width_of_clear_window_above_plasmon_eV": 0.06, "reflectance_percent": {"450 nm": 75, "550 nm": 80, "633 nm": 81, "650 nm": 82}, "permittivity_at_633_nm": {"ε1": -13, "ε2": 6.3}, "interband_ε2": {"0.5 eV": 94, "0.75 eV": 47, "1 eV": 26, "1.25 eV": 19, "1.5 eV": 12, "2 eV": 5.7, "3 eV": 1.9, "5 eV": 2.7}, "plasmonic_quality_−ε1/ε2_at_633_nm": 2.1, "colour_CIELAB": {"L*": 92, "a*": -1, "b*": 3, "C*": 3}, "sunlight_absorbed_by_an_opaque_piece_percent": 20, "daylight_through_a_10_nm_film_percent": 50, "width_of_hyperbolic_range_eV": 0.0, "absorption_of_a_small_sphere_in_water_um2_per_um3": {"400 to 700 nm": 48, "700 to 1350 nm": 3.3}, "mean_interband_ε2_from_800_to_2500_nm": 35}, "ground_state": {"method": "r²SCAN", "program": "dft", "energy_above_hull_meV_per_atom": 12, "magnetic_order": "none"}, "notes_on_the_results": {"notes": ["The free electrons' plasma energy is 4.66 eV (5.5 along a, 4.3 along b and 4.1 along c). The plasmon is given for light polarised along a, where the crystal conducts best. With the transitions between bands, the lowest plasmon lies at 4.18 eV, where that polarisation's ε₁ rises through zero and ε₂, with the free electrons' part, is 0.89. By axis, the lowest plasmons are: 4.18 eV along a, 7.26 eV (a zero at 4.49 eV is too damped) along b and 7.14 eV (a zero at 4.53 eV is too damped) along c.", "Up to 8 eV, the mean ε₂ of the transitions between bands has a local peak of 2.8 at 5.3 eV. For light polarised along a, the ε₂ of the transitions between bands is already over 1 at 0.3 eV, the lowest energy that is looked at, so no onset is given. But it falls under 1 higher up. Counting only energies below 5 eV, it stays there longest from 2.82 eV, and that stretch ends at 4.24 eV. It stays under 1 from the plasmon up to 4.24 eV, which is a clear window of 0.06 eV, less than the transitions are smeared by.", "At 633 nm, by axis, ε is −14 + 3.1i along a, −13 + 7.5i along b and −13 + 8.2i along c. Depending on the polarisation, it reflects 90% along a, 78% along b and 76% along c, a contrast of 14 points.", "Between 0.5 and 5 eV, a small sphere of it in water absorbs with its most prominent peak at 3.17 eV, where its cross-section for each volume is 205 μm² per μm³ and ε is −3.6 + 0.99i for the polarisation that absorbs most. The sphere's plasmon needs ε₁ near −3.5 and a small ε₂.", "From 4.91 eV to 5.68 eV, ε₁ is negative for one polarisation and positive for another, and that is the widest of several such stretches. But to count as hyperbolic it has to be larger in size than ε₂ in both, and no such range is 0.05 eV wide. Within that stretch it comes nearest at 5.32 eV, where ε is 0.36 + 2.4i along a, −0.01 + 3.1i along b and −0.55 + 3.0i along c."]}, "run_times": {"this_property": ["r²SCAN single point with independent-particle optics (12 atoms, 252 k-points, 126-point k-mesh for the optics, 152 bands, k·p interpolation between the k-points): 2.9 min on 4 vCPUs (Intel Xeon)."]}}